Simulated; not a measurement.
{"formula": "Cu2TaS4", "space_group": "P-42m", "property": "orbital make-up of the electronic states", "method": {"name": "r²SCAN+rVV10, with Löwdin's projections of the states", "program": "our DFT code", "known_error": "In our tests on 61 crystals, our DFT code and VASP agreed within 0.05 eV on a centre and 1 point on a share nine times in ten, but another choice of orbitals often changes a share by 10 to 60% of itself, and typically moves a centre by 0.1 eV, or by 0.3 for an early metal's d and 0.7 for a metal's p."}, "notes": ["Our DFT code projects the states on free atoms' orbitals, made orthogonal by Löwdin's method, and our own script averages over energy, so counts and shares are approximate.", "A shell's centre is the mean energy of the middle 80% of its filled states, over all its element's atoms, and its marks are the means around their 10% and 90% points. Its count includes its share of the bonds, so a formally empty shell has one too.", "Energies are from the Fermi level, and states are counted down to −12 eV, or −17 for Ta 5d and S 3p. A shell may have gaps between its marks, so its centre is a mean and needn't be a level. Weight in a distant band can pull a mark far out, and the centre too.", "Densities of states are of both spins, and are converged to about 5%, except beside narrow peaks and in dips. Those at the Fermi level are averaged over about 0.1 eV, so beside a steep edge they take in its tail.", "The rest of the states lies in shells that aren't named, such as most elements' outer s, or in no orbital, as between the atoms. Most metals' empty p shells aren't projected on, so their neighbours' counts and shares take in part of that weight.", "These states are calculated without spin–orbit coupling, which would split Ta 5d."], "caution": "The crystal's structure or ground state is in some doubt; see the notes after the results.", "values": {"filled_shells": {"Cu 3d": {"electrons_per_atom": 9.6, "centre_eV": -2.5, "lower_mark_eV": -4.1, "upper_mark_eV": -1.0}, "Ta 5d": {"electrons_per_atom": 3.8, "centre_eV": null, "lower_mark_eV": null, "upper_mark_eV": -1.3}, "S 3p": {"electrons_per_atom": 4.6, "centre_eV": -3.05, "lower_mark_eV": -4.9, "upper_mark_eV": -0.7}}, "states_at_the_fermi_level_per_eV_per_atom": 0.43, "mean_states_per_eV_per_atom_in_ranges_from_the_fermi_level": {"−1.5 to 0 eV": 0.69, "−0.3 to 0 eV": 0.66, "0 to 0.3 eV": 0.42, "0 to 1.5 eV": 0.095}, "shares_at_the_fermi_level_percent": {"S 3p": 65, "Cu 3d": 31, "Ta 5d": 2, "the rest": 2}, "states_at_the_fermi_level_per_eV_per_atom_of_its_element": {"Cu 3d": 0.47, "Ta 5d": 0.059, "S 3p": 0.49}}, "structure": {"cell": {"a": 5.574, "c": 4.801}, "sites": [["Cu", "2e", 0.5, 0, 0], ["Ta", "1a", 0, 0, 0], ["S", "4n", 0.2484, 0.2484, 0.2487]], "relaxed_in": "r²SCAN+rVV10", "starting_structure": "a calculated one from the Alexandria database"}, "ground_state": {"method": "r²SCAN+rVV10", "program": "our DFT code", "energy_above_hull_meV_per_atom": 108, "magnetic_order": "ferromagnetic", "kind_of_order_is_decided_in_this_method": false}, "notes_on_the_results": {"notes": ["Part of Ta 5d lies far down, among the s bands, which pull its lower mark down to −9.7 eV, and can pull its centre too, which comes out at −3.50 eV, so neither is given as a value.", "Within 1.5 eV of the Fermi level the density of states, per eV and atom and averaged over about 0.1 eV, is highest (1.04) at the lower end of that range. Within 1.5 eV of the Fermi level it is lowest (0.000) at +1.40 eV.", "The remaining notes are on the crystal's structure and ground state.", "The magnetic order is undecided, since a rougher run with opposed spins, which are slight within the atomic spheres, ended near or below parallel spins and wasn't followed up. DFT often gives a metal weak moments that the real one lacks, so this one's may not be real."]}, "run_times": {"this_property": ["Our DFT code, r²SCAN+rVV10 single point with density of states (7 atoms, 392 k-points, 2,016-point k-mesh for the density of states, spin-polarised): 40 s on 16 vCPUs (AMD EPYC)."]}}